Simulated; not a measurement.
{"formula": "La10Sn3As3", "space_group": "P-62m", "property": "relaxed structure and formation energy", "method": {"name": "r²SCAN", "program": "dft", "known_error": "On alloys and other crystals with few anions or none in our tests, it missed measured formation enthalpies by 0.05 eV per atom and volumes by 1.5% on average. Its competing phases and elements may have used any of our builds. Put on one zero, their energies agreed within 0.13 meV per atom in nine of ten, but about one magnetic run in fifty ended in another state."}, "notes": ["A learned potential took the relaxation's first steps, and DFT finished it. No distortion of lower symmetry was looked for, except any that an order of spins or orbitals brings, so the crystal may be unstable against one.", "The values with spin–orbit coupling rest on a further run, with no atom moved and the spins started along c. All the others leave it out.", "The hull is built from a list of measured and predicted phases of these elements, in the same method. Most of those were relaxed by a learned potential and then loosely by DFT, which in a few left the potential's cell as it was.", "The states at the Fermi level are averaged over about 0.1 eV.", "A label such as La1 counts that element's sites, in the structure's order.", "Our list of phases has no other structure of this formula, so none was compared.", "r²SCAN puts grey tin, the reference for Sn, about 0.1 eV per atom too far below white tin, the metal (against the real difference in Mehl et al., arXiv:2010.07168). So a metal's formation energy can be about 0.1 eV too high for each Sn atom, as our fit to measured intermetallics also finds, with a wide scatter. That changes its energy above the hull only where elemental Sn is a competing phase."], "caution": "Some of these results are doubtful; see the notes after them.", "structure": {"cell": {"a": 9.319, "c": 6.742}, "sites": [["La", "3f", 0.2545, 0, 0], ["La", "3g", 0.7504, 0, 0.5], ["La", "4h", "1/3", "2/3", 0.272], ["Sn", "3f", 0.6116, 0, 0], ["As", "3g", 0.3763, 0, 0.5]], "relaxed_in": "r²SCAN", "before_relaxation": {"source": "a guess, made by putting other elements into a known structure and scaling its cell", "space_group": "P-62m", "cell": {"a": 9.35, "c": 6.564}, "sites": [["La", "3f", 0.2561, 0, 0], ["La", "3g", 0.7457, 0, 0.5], ["La", "4h", "1/3", "2/3", 0.2553], ["Sn", "3f", 0.6152, 0, 0], ["As", "3g", 0.3831, 0, 0.5]]}}, "values": {"formation_energy_eV_per_atom": -1.028, "energy_above_hull_meV_per_atom": 78, "cohesive_energy_eV_per_atom": 4.63, "band_gap_eV": 0.0, "states_at_fermi_level_per_eV_per_atom": 0.77, "unenhanced_sommerfeld_coefficient_mJ_per_K2_per_mol_of_atoms": 1.81, "density_g_per_cm3": 6.45, "volume_Å3_per_atom": 31.69, "magnetic_order": "ferromagnetic", "kind_of_order_is_decided_in_this_method": false, "net_moment_μB_per_formula_unit": 0.98, "formation_energy_with_spin_orbit_eV_per_atom": -1.03, "band_gap_with_spin_orbit_eV": 0.0, "states_at_fermi_level_with_spin_orbit_per_eV_per_atom": 0.77, "dimensions_of_bonding": 3, "is_polar": false, "nearest_neighbours_Å": {"La–La": 3.07, "La–As": 3.09, "La–Sn": 3.18}, "neighbours": {"La1": "3 Sn (2 at 3.18 and 1 at 3.33 Å), 2 As at 3.56 Å and 10 La (4 at 3.98 and 6 at 4.11 Å)", "La2": "3 As (2 at 3.09 and 1 at 3.49 Å, the nearest two 159° apart), 2 Sn at 3.61 Å and 10 La (4 at 3.88, 2 at 4.03 and 4 at 4.11 Å)", "La3": "8 La (1 at 3.07 and 7 at 3.67 to 3.98 Å), 3 As at 3.31 Å and 3 Sn at 3.42 Å", "Sn": "9 La at 3.18 to 3.61 Å", "As": "9 La at 3.09 to 3.56 Å"}, "lowest_mixture_of_other_formulas": [{"formula": "LaAs", "space_group": "Fm-3m", "share_of_atoms": 0.375, "formation_energy_eV_per_atom": -1.838, "structure_is_from": "the Materials Project"}, {"formula": "La3Sn", "space_group": "Pm-3m", "share_of_atoms": 0.375, "formation_energy_eV_per_atom": -0.556, "structure_is_from": "the Materials Project"}, {"formula": "La5Sn3", "space_group": "P6_3/mcm", "share_of_atoms": 0.25, "formation_energy_eV_per_atom": -0.832, "structure_is_from": "the Materials Project"}], "energy_above_that_mixture_meV_per_atom": 78}, "notes_on_the_results": {"notes": ["Through its 2 As, La1 shares corners with 16 La (La–As–La 71 to 143°). Through its 3 As, La2 shares edges with 4 La, and corners with 16 La (La–As–La 76 to 143°). Through its 3 As, La3 shares a face with 1 La, edges with 3 La, and corners with 15 La (La–As–La 71 to 143°). That count leaves out Sn.", "The formation energy is relative to double hcp La, grey Sn and black As (not its usual form).", "The magnetic order is undecided, since the lowest states are too close to rank with confidence. DFT often gives a metal weak moments that the real one lacks, so this one's may not be real."]}, "run_times": {"relaxation_and_ground_state": ["The learned potential PET-MAD, first guess at the structure, which DFT may not use (16 atoms): 13 s on 4 vCPUs (AMD EPYC).", "r²SCAN single point, 4 runs (16 atoms): from 43 s (150 k-points, light settings) to 2.1 min (216 k-points) on 4 vCPUs (Intel Xeon), summing to 6.2 min.", "r²SCAN single point, 8 runs (spin-polarised): from 30 s to 2.4 min (both of those: 16 atoms, 150 k-points, light settings) on 16 vCPUs (AMD EPYC), summing to 9.8 min.", "r²SCAN relaxation, 2 runs (16 atoms, 96 k-points): 19 s (5 steps) and 1.9 min (spin-polarised, 7 steps) on 16 vCPUs (AMD EPYC).", "r²SCAN single point with band energies (16 atoms, 216 k-points, bands at 68 k-points, spin-polarised): 2.3 min on 16 vCPUs (AMD EPYC).", "r²SCAN single point with density of states (16 atoms, 80 k-points, 640-point k-mesh for the density of states, spin-polarised): 54 s on 16 vCPUs (AMD EPYC).", "r²SCAN+SOC single point with density of states (16 atoms, 80 k-points, 640-point k-mesh for the density of states): 3.5 min on 16 vCPUs (AMD EPYC).", "Together these used 5.4 vCPU-hours."]}}